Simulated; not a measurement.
{"fragment": "SiHI3", "formula": "SiHI3", "face": "Mo₅Si₃(110)", "about": "Part of a network of reactions for the thermal atomic layer deposition of Mo5Si3 on itself. The slab was cut from the crystal at rev-vdW-DF2's lattice (a = 9.661, c = 4.905 Å), and is 6.8 Å thick, with its lowest 39% of atoms held and Si outermost. In rev-vdW-DF2 it had the lowest surface energy of 18 endings of 3 low-index faces that aren't polar, each in its smallest cell, at chemical potentials midway between those of the film's equilibria with its two neighbouring solids. In rev-vdW-DF2's tests of this slab with Cl, CO and an adatom, a finer k-mesh than the energies' moved an energy of adsorption by up to 0.01 eV (0.7%), a wider cell (where the site was the same) by 0.010 eV (0.5%), and more held layers by 0.11 eV (5.8%), where the percentages are of those energies' mean size.", "method": "Plane-wave PAW DFT. rev-vdW-DF2 made the structures and vibrations, from starts that learned potentials proposed, and r²SCAN+rVV10, optB88-vdW and RPBE are single points on those structures. optB88-vdW is close kin to rev-vdW-DF2, so their agreement shows little, and RPBE has no dispersion, so it binds large fragments too weakly. A star marks what is adsorbed. Each fragment is alone in its cell on a clean face, where a film that grows is crowded and rough. Energies are electronic, with no zero-point energy unless they say so. The slab is Mo30Si24, with its lowest 21 atoms held, in a cell of 1.01 nm² by 25 Å, with a dipole correction. Its k-mesh is 2×2 shifted for structures and 3×3 for energies, which are extrapolated from a Gaussian smearing of 0.2 eV. Each energy had a search for lower electronic states. rev-vdW-DF2's also tested for a magnet, and the other methods have spin only where it found one. Free molecules and solids were relaxed in rev-vdW-DF2 too, in cells and meshes of their own, and each method has one cutoff for them and the slab. Atoms count as bonded within 1.22 times the sum of their covalent radii plus 0.1 Å, and hollows of different stacking aren't told apart. Wavenumbers are with the slab held still, so by the reduced mass the stretch of a bond to one of its atoms is too low, by up to about half where that atom is much the lighter.", "search": "The learned potential PET-MAD relaxed 112 starts, which were made by bringing the free molecule down onto the face, so a form that lies behind a barrier isn't among them. It then tried 64 changes to the lowest. Another learned potential relaxed 144 more starts. DFT relaxed 5 of the proposed structures.", "known_errors": ["Against 9 binding energies of H, O and small molecules on Ru, Rh and Ir, derived from measurements, the mean absolute error was 0.33 eV (29% of the mean size) in rev-vdW-DF2, 0.49 (43%) in r²SCAN+rVV10, 0.33 (29%) in optB88-vdW and 0.29 (25%) in RPBE. In rev-vdW-DF2, all of them were too strong. RPBE's error is mostly that of NH₃ and two alkanes, which it binds too weakly or not at all. In rev-vdW-DF2, 7 differences between them of over 0.2 eV (0.61 on average) were 25% off, and 100% had the right sign. So rev-vdW-DF2 missed our pass mark (0.2 eV and 25%, with differences under 50% off and 85% right in sign). Trends between faces are barely tested. No measured case had a halogen, a precursor or a large ligand, or was on Mo or a compound.", "A random 75 early fragments were searched again, about three times as hard and from another seed. In rev-vdW-DF2 that found a state over 0.1 eV lower (3% of a mean formation energy) in 6 of them, by at most 0.8 eV. The larger ones among them had had about 50 to 65 starts on PET-MAD, where later ones have 112."], "first_starts_that_became_something_else_on_PET-MAD": {"SiI3* + H*": 21, "SiHI2* + I*": 2}, "adsorption_energy_eV": {"reaction": "SiHI3(g) → SiHI3*", "rev-vdW-DF2": -0.88, "r²SCAN+rVV10": -0.9, "optB88-vdW": -0.92, "RPBE": 0.32, "range": "1.24 eV, 164% of their mean size (0.04 eV without RPBE)", "signs": "differ, but only by RPBE's"}, "formation_energy_eV": {"reaction": "3 HI(g) + SiH4(g) → SiHI3* + 3 H2(g)", "rev-vdW-DF2": -2.9, "r²SCAN+rVV10": -3.0, "optB88-vdW": -2.98, "RPBE": -1.49, "range": "1.51 eV, 58% of their mean size (0.10 eV without RPBE)", "signs": "agree"}, "desorption": {"about": "Whole, by detailed balance with an ideal gas, assuming that every collision sticks with no barrier, on 15 sites a nm². It may react sooner. The adsorbate's atoms vibrate harmonically on a rigid slab, with imaginary modes and those under 50 cm⁻¹ raised to that, which understates the entropy of what is loosely bound.", "°C": [200, 300, 400], "rev-vdW-DF2_zero_point_change_on_adsorbing_eV": -0.01, "free_energy_of_adsorption_at_10_Pa_eV": {"rev-vdW-DF2": [0.46, 0.73, 0.99], "r²SCAN+rVV10": [0.44, 0.71, 0.98], "optB88-vdW": [0.42, 0.69, 0.96]}, "log10_rate_constant_per_s": {"rev-vdW-DF2": [8.5, 9.9, 10.9], "r²SCAN+rVV10": [8.3, 9.8, 10.8], "optB88-vdW": [8.1, 9.6, 10.7], "range": [0.4, 0.3, 0.2]}, "unbound_at_this_structure_or_too_weakly_bound_for_a_rate_in": ["RPBE"]}, "in_rev-vdW-DF2": {"bonded": "I to 2 Mo", "bonds_to_the_slab_Å": {"I4–Mo(s)": [2.83, 2.84]}, "own_bonds_Å": {"I1–Si2": 2.44, "Si2–H3": 1.5, "Si2–I4": 2.62, "Si2–I5": 2.45}, "bader_charge_e": -0.02, "bader_charges_e": {"I1": -0.44, "Si2": 1.74, "H3": -0.59, "I4": -0.27, "I5": -0.45}, "work_function_eV": {"clean": 4.92, "with_it": 4.3}, "d_band_centre_of_the_bonded_atoms_when_clean_eV": -0.32, "largest_move_of_a_slab_atom_Å": 0.12, "wavenumbers_cm-1": "13 13 18 32 40 65 83 85 108 207 318 383 571 623 2057", "poses_and_their_eV_above_it_on_the_structures_mesh": [["I to 2 Mo", 0.0], ["I to 2 Mo", 0.11]], "structure_Å": "I1 0.00 0.00 3.42; Si2 -0.61 -2.24 2.65; H3 -1.67 -2.16 1.59; I4 1.49 -3.37 1.57; I5 -1.33 -3.76 4.43; Mo(s) 2.21 -2.15 -0.89; Mo(s) 0.36 -4.16 -0.90"}, "run_times": ["a search for a fragment's poses with the learned potential PET-MAD (59 atoms): 527 s on 16 vCPUs (AMD EPYC).", "relaxations with a learned potential, and not DFT (59 atoms): 22 s on one shared H100.", "rev-vdW-DF2 relaxation of a slab, 6 runs (54 to 59 atoms): 20 to 139 s each on 16 vCPUs (AMD EPYC, Intel Xeon).", "rev-vdW-DF2 single point on a slab, with a search for lower electronic states, 3 runs (54 to 59 atoms): 17 to 622 s each on 16 vCPUs (AMD EPYC, Intel Xeon).", "r²SCAN+rVV10 single point on a slab, with a search for lower electronic states, 2 runs (54 to 59 atoms): 51 to 181 s each on 16 vCPUs (AMD EPYC, Intel Xeon).", "optB88-vdW single point on a slab, with a search for lower electronic states, 2 runs (54 to 59 atoms): 28 to 41 s each on 16 vCPUs (AMD EPYC, Intel Xeon).", "RPBE single point on a slab, with a search for lower electronic states, 2 runs (54 to 59 atoms): 32 to 41 s each on 16 vCPUs (AMD EPYC, Intel Xeon).", "rev-vdW-DF2 force constants of an adsorbate by finite differences in the DFT code (59 atoms): 226 s on 16 vCPUs (AMD EPYC)."]}